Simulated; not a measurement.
{"formula": "YScMg6", "space_group": "P4/mmm", "property": "orbital make-up of the electronic states", "method": {"name": "r²SCAN, with Löwdin's projections of the states", "program": "our DFT code", "known_error": "In our tests on 61 crystals, our DFT code and VASP agreed within 0.05 eV on a centre and 1 point on a share nine times in ten, but another choice of orbitals often changes a share by 10 to 60% of itself, and typically moves a centre by 0.1 eV, or by 0.3 for an early metal's d and 0.7 for a metal's p."}, "notes": ["Our DFT code projects the states on free atoms' orbitals, made orthogonal by Löwdin's method, and our own script averages over energy, so counts and shares are approximate.", "A shell's centre is the mean energy of the middle 80% of its filled states, over all its element's atoms, and its marks are the means around their 10% and 90% points. Its count includes its share of the bonds, so a formally empty shell has one too.", "Energies are from the Fermi level, and states are counted down to −17 eV. A shell may have gaps between its marks, so its centre is a mean and needn't be a level. Weight in a distant band can pull a mark far out, and the centre too.", "Densities of states are of both spins, and are converged to about 5%, except beside narrow peaks and in dips. Those at the Fermi level are averaged over about 0.1 eV, so beside a steep edge they take in its tail.", "The rest of the states lies in shells that aren't named, such as most elements' outer s, or in no orbital, as between the atoms. Most metals' empty p shells aren't projected on, so their neighbours' counts and shares take in part of that weight.", "The d shells of Y and Sc are wide enough to take in part of the neighbours' states, so their weight in the filled states and at the Fermi level can be too high."], "caution": "The crystal's structure or ground state is in some doubt; see the notes after the results.", "structure": {"cell": {"a": 4.637, "c": 8.978}, "sites": [["Y", "1a", 0, 0, 0], ["Sc", "1b", 0, 0, 0.5], ["Mg", "1c", 0.5, 0.5, 0], ["Mg", "1d", 0.5, 0.5, 0.5], ["Mg", "4i", 0, 0.5, 0.2585]], "relaxed_in": "r²SCAN", "starting_structure": "a calculated one from the Alexandria database"}, "values": {"filled_shells": {"Y 4d": {"electrons_per_atom": 3.0, "centre_eV": -1.01, "lower_mark_eV": -2.9, "upper_mark_eV": -0.1}, "Sc 3d": {"electrons_per_atom": 2.3, "centre_eV": -0.79, "lower_mark_eV": -2.5, "upper_mark_eV": -0.1}}, "states_at_the_fermi_level_per_eV_per_atom": 0.82, "mean_states_per_eV_per_atom_in_ranges_from_the_fermi_level": {"−1.5 to 0 eV": 0.65, "−0.3 to 0 eV": 0.91, "0 to 0.3 eV": 0.55, "0 to 1.5 eV": 0.54}, "shares_at_the_fermi_level_percent": {"Sc 3d": 33, "Y 4d": 33, "the rest": 33}, "states_at_the_fermi_level_per_eV_per_atom_of_its_element": {"Y 4d": 2.18, "Sc 3d": 2.2}}, "ground_state": {"method": "r²SCAN", "program": "our DFT code", "energy_above_hull_meV_per_atom": 17, "magnetic_order": "antiferromagnetic"}, "notes_on_the_results": {"notes": ["Within 1.5 eV of the Fermi level the density of states, per eV and atom and averaged over about 0.1 eV, is highest (0.93) at −0.15 eV. It stays above half of that from −1.38 to +0.18 eV. Within 1.5 eV of the Fermi level it is lowest (0.31) at +0.35 eV.", "The remaining notes are on the crystal's structure and ground state.", "Another structure of this formula, one from OQMD in space group P4/mmm too but with its atoms arranged differently, lies 12 meV per atom below the crystal.", "Only some starts reach its moments, and DFT often gives such a metal moments that the real one lacks, so this one's may not be real."]}, "run_times": {"this_property": ["Our DFT code, r²SCAN single point with density of states (16 atoms, 144 k-points, 800-point k-mesh for the density of states, spin-polarised): 40 s on 16 vCPUs (AMD EPYC)."]}}